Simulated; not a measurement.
{"formula": "InPaV2O8", "space_group": "I-4", "property": "electric field gradients and quadrupole couplings", "method": {"name": "r²SCAN", "program": "dft", "known_error": "In our tests on 74 crystals, none a known magnet or with a U, 83 quadrupole couplings lay typically 10% from the measured ones, but small ones can be far off, and in four salts with nearly degenerate d orbitals Fe's Mössbauer splittings were mostly 1.6 to 3 times too large."}, "notes": ["The gradients are for atoms at rest. Vzz is the tensor's principal value of largest size. A coupling is the size of eQVzz/h, for the isotope's tabulated quadrupole moment Q (Stone, IAEA, INDC(NDS)-0833, 2021). A site's number counts its element's sites in the structure's order.", "Spin–orbit coupling is left out, which can move the gradients at and beside In and Pa. In our tests it moved some heavy elements' by next to nothing, and Bi's in Bi₂Se₃ by over half.", "The gradients are those of the magnetic state, whose order, uneven filling of the orbitals or slight distortion can give a site a gradient or an asymmetry that the structure's symmetry forbids. Where it makes a site's atoms differ, the largest is given. An NQR line leaves out the hyperfine field of that order, which would split it.", "The remaining notes are on the crystal's structure and ground state.", "Few compounds of Pa have been made, so a missing competing phase is likelier than usual.", "r²SCAN can choose the wrong magnetic order, or give one to a crystal that really has none."], "caution": "Some of these results are doubtful; see the notes after them.", "structure": {"cell": {"a": 5.03, "c": 10.928}, "sites": [["In", "2a", 0, 0, 0], ["Pa", "2c", 0, 0.5, 0.25], ["V", "2b", 0, 0, 0.5], ["V", "2d", 0, 0.5, 0.75], ["O", "8g", 0.1713, 0.2387, 0.83], ["O", "8g", 0.1746, 0.7408, 0.4185]], "relaxed_in": "r²SCAN", "starting_structure": "a calculated one from the Alexandria database"}, "values": {"sites": {"In": {"Vzz_1e21_V_per_m2": 3.84, "asymmetry": 0.0, "Vzz_axis": "along c", "isotope": "115In", "quadrupole_coupling_size_MHz": 71.8, "highest_NQR_line_MHz": 12.0}, "Pa": {"Vzz_1e21_V_per_m2": null}, "V1": {"Vzz_1e21_V_per_m2": -1.58, "asymmetry": 0.0, "isotope": "51V", "quadrupole_coupling_size_MHz": 1.99, "highest_NQR_line_MHz": 0.427}, "V2": {"Vzz_1e21_V_per_m2": -2.52, "asymmetry": 0.0, "isotope": "51V", "quadrupole_coupling_size_MHz": 3.16, "highest_NQR_line_MHz": 0.678}, "O1": {"Vzz_1e21_V_per_m2": 2.89, "asymmetry": 0.99, "isotope": "17O", "quadrupole_coupling_size_MHz": 1.79, "highest_NQR_line_MHz": 0.474}, "O2": {"Vzz_1e21_V_per_m2": -3.26, "asymmetry": 0.93, "isotope": "17O", "quadrupole_coupling_size_MHz": 2.02, "highest_NQR_line_MHz": 0.54}}}, "ground_state": {"method": "r²SCAN", "program": "dft", "energy_above_hull_meV_per_atom": 66, "magnetic_order": "ferromagnetic"}, "notes_on_the_results": {"notes": ["In 10²¹ V/m², Vzz comes out as −5.58 (asymmetry 0.00) at Pa. That isn't given as a value, since the f shell may be partly filled, and this calculation can't be relied on for which of its orbitals are filled.", "By Löwdin's projections, In's p orbital along the axis of Vzz holds 0.40 electrons, and the two across it 0.40 each on average. These counts move charge from anions to cations, so they compare only between sites with like neighbours, and to about 0.03 electron. In our tests an imbalance of under 0.2 electron followed the gradient poorly.", "Where the asymmetry is near 1, Vzz's sign and axis say little.", "The remaining notes are on the crystal's structure and ground state.", "Without a U, the gap in r²SCAN of a compound with moments on an open d shell can be several times too narrow."]}, "run_times": {"this_property": ["r²SCAN single point with electric field gradients (12 atoms, 432 k-points, spin-polarised): 24 s on 16 vCPUs (Intel Xeon).", "r²SCAN single point (12 atoms, 432 k-points, spin-polarised): 28 s on 16 vCPUs (Intel Xeon).", "Together these used 14 vCPU-minutes."]}}